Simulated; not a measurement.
{"formula": "BaCu5P3", "space_group": "Cmcm", "property": "relaxed structure and formation energy", "method": {"name": "r²SCAN", "program": "dft", "known_error": "On compounds other than oxides and halides in our tests, it missed measured formation enthalpies by 0.06 eV per atom and volumes by 1.6% on average. Its competing phases and elements may have used any of our builds. Put on one zero, their energies agreed within 0.13 meV per atom in nine of ten, but about one magnetic run in fifty ended in another state."}, "notes": ["A learned potential took the relaxation's first steps, and DFT finished it. No distortion of lower symmetry was looked for, except any that an order of spins or orbitals brings, so the crystal may be unstable against one.", "The hull is built from a list of measured and predicted phases of these elements, in the same method. Most of those were relaxed by a learned potential and then loosely by DFT, which in a few left the potential's cell as it was.", "In our tests the cohesive energies of 22 transition metals missed by 0.4 eV per atom on average, and a compound carries its elements' errors in proportion.", "The states at the Fermi level are averaged over about 0.1 eV.", "A label such as Cu1 counts that element's sites, in the structure's order.", "The formation energy is relative to bcc Ba, fcc Cu and black P (measured enthalpies usually start from red P or else from white P, which lies higher).", "Our list of phases has no other structure of this formula, so none was compared."], "structure": {"cell": {"a": 3.86, "b": 12.181, "c": 11.973}, "sites": [["Ba", "4c", 0, 0.166, 0.25], ["Cu", "4a", 0, 0, 0], ["Cu", "8f", 0, 0.1902, 0.5649], ["Cu", "8f", 0, 0.4464, 0.146], ["P", "4c", 0, 0.8858, 0.25], ["P", "8f", 0, 0.3792, 0.5399]], "relaxed_in": "r²SCAN", "before_relaxation": {"source": "a calculated one from the Alexandria database", "space_group": "Cmcm", "cell": {"a": 3.887, "b": 12.284, "c": 12.063}, "sites": [["Ba", "4c", 0, 0.166, 0.25], ["Cu", "4a", 0, 0, 0], ["Cu", "8f", 0, 0.1911, 0.565], ["Cu", "8f", 0, 0.4466, 0.1461], ["P", "4c", 0, 0.8864, 0.25], ["P", "8f", 0, 0.3794, 0.5396]]}}, "values": {"formation_energy_eV_per_atom": -0.424, "energy_above_hull_meV_per_atom": 17, "cohesive_energy_eV_per_atom": 3.94, "band_gap_eV": 0.0, "states_at_fermi_level_per_eV_per_atom": 0.36, "unenhanced_sommerfeld_coefficient_mJ_per_K2_per_mol_of_atoms": 0.85, "density_g_per_cm3": 6.47, "volume_Å3_per_atom": 15.64, "magnetic_order": "none", "dimensions_of_bonding": 3, "is_polar": false, "nearest_neighbours_Å": {"Cu–P": 2.32, "Cu–Cu": 2.44, "Ba–P": 3.22}, "neighbours": {"Ba": "7 P (4 at 3.22, 2 at 3.30 and 1 at 3.41 Å) and 4 Cu at 3.42 Å", "Cu1": "6 Cu (2 at 2.44 and 4 at 2.68 Å) and 4 P at 2.47 Å", "Cu2": "4 P (1 at 2.32, 1 at 2.40 and 2 at 2.45 Å) and 5 Cu (1 at 2.44, 2 at 2.73 and 2 at 2.88 Å) [CuP₄ tetrahedron, angles 104 to 120°]", "Cu3": "4 P (1 at 2.37, 2 at 2.41 and 1 at 2.47 Å) and 5 Cu (1 at 2.49, 2 at 2.68 and 2 at 2.73 Å)", "P1": "6 Cu (2 at 2.40 and 4 at 2.41 Å) and 3 Ba (2 at 3.30 and 1 at 3.41 Å)", "P2": "7 Cu at 2.32 to 2.47 Å and 2 Ba at 3.22 Å"}, "shortest_distances_of_other_pairs_Å": {"Ba–Ba": 3.86}, "lowest_mixture_of_other_formulas": [{"formula": "BaCu8P4", "space_group": "I4/m", "share_of_atoms": 0.722, "formation_energy_eV_per_atom": -0.355, "structure_is_from": "the Materials Project"}, {"formula": "Ba2Cu3P4", "space_group": "Ibam", "share_of_atoms": 0.2, "formation_energy_eV_per_atom": -0.73, "structure_is_from": "the Materials Project"}, {"formula": "BaCu4P2", "space_group": "Cmmm", "share_of_atoms": 0.078, "formation_energy_eV_per_atom": -0.491, "structure_is_from": "OQMD"}], "energy_above_that_mixture_meV_per_atom": 17}, "notes_on_the_results": {"notes": ["Through its 7 P, Ba shares faces with 2 Ba, edges with 14 Cu, and corners with 4 Ba and 18 Cu. Through its 4 P, Cu1 shares edges with 2 Ba and 8 Cu, and corners with 4 Ba and 8 Cu (Cu–P–Cu 128 to 136°). Through its 4 P, Cu2 shares edges with 3 Ba and 5 Cu, and corners with 3 Ba and 13 Cu (Cu–P–Cu 104 to 142°). Through its 4 P, Cu3 shares edges with 3 Ba and 6 Cu, and corners with 4 Ba and 10 Cu (Cu–P–Cu 106 to 144°).", "The relaxed crystal is itself among the listed phases, one from Alexandria.", "No lower state came from starting with parallel spins."]}, "run_times": {"relaxation_and_ground_state": ["The learned potential PET-MAD, first guess at the structure, which DFT may not use (18 atoms): 12 s on 4 vCPUs (AMD EPYC).", "r²SCAN single point, 2 runs (18 atoms): 17 s (108 k-points, light settings) and 25 s (40 k-points, spin-polarised) on 4 vCPUs (AMD EPYC).", "r²SCAN single point, 3 runs (18 atoms): from 13 s (108 k-points, spin-polarised, light settings) to 16 s (324 k-points) on 16 vCPUs (AMD EPYC), summing to 44 s.", "r²SCAN relaxation (18 atoms, 180 k-points, 5 steps): 18 s on 16 vCPUs (AMD EPYC).", "r²SCAN single point with band energies (18 atoms, 180 k-points, bands at 147 k-points): 26 s on 16 vCPUs (AMD EPYC).", "Together these used 27 vCPU-minutes."]}}